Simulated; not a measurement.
{"formula": "Zn2PdO4", "space_group": "Imma", "property": "Seebeck coefficient against doping and temperature", "of": {"carriers": "holes"}, "method": {"name": "Boltzmann equation at a constant relaxation time, on r²SCAN's bands with spin–orbit coupling", "program": "The DFT code and BoltzTraP2 26.3.1", "known_error": "In our tests on 18 doped crystals with gaps under 1 eV in r²SCAN, it missed 76 measured coefficients by 24 μV/K in the median, and nine in ten by under 100."}, "notes": ["BoltzTraP2 interpolated the bands from 221 k-points that symmetry leaves distinct, and misses further points near the edges by about 2 meV.", "The undoped values hang on the gap, and the coefficient above all on the assumption that electrons and holes have the same relaxation time.", "Each mass is that of one parabolic band with as many holes and the same conductivity or Seebeck coefficient. Those are of the holes alone, and count the undoped crystal's own among them.", "The values without an axis are for grains of all orientations side by side.", "While one sign of carrier conducts, the coefficient depends on how the relaxation time changes with energy, and not on its length. The second set of values has scattering in proportion to the density of states, which in doped crystals missed measurements by more, nearly always falling short, and sometimes had the wrong sign.", "Doping only moves the Fermi level in the static crystal's bands, which is crude at 10²¹ per cm³. Phonon drag and polarons are left out, and whether the crystal can be so doped or so heated isn't calculated.", "The remaining notes are on the crystal's structure and ground state.", "The gap of an oxide of Zn, Cd, In or tetravalent Sn in r²SCAN is often half the real one."], "caution": "Some of these results are doubtful; see the notes after them.", "values": {"net_doping_per_cm3": [1e+18, 1e+19, 1e+20, 1e+21], "seebeck_coefficient_microvolt_per_K": {"300 K": [438, 374, 189, 61], "600 K": [-152, 16, 262, 116], "900 K": [-128, -104, 115, 155]}, "seebeck_coefficient_with_scattering_by_density_of_states_microvolt_per_K": {"300 K": [19, 313, 142, 22], "600 K": [-205, -157, 167, 58], "900 K": [-128, -121, -7, 88]}, "seebeck_coefficient_by_axis_microvolt_per_K": {"a": {"300 K": [496, 377, 191, 67], "600 K": [-28, 145, 275, 124], "900 K": [-31, -4, 190, 160]}, "b": {"300 K": [340, 366, 181, 44], "600 K": [-306, -186, 225, 103], "900 K": [-268, -255, -58, 169]}, "c": {"300 K": [344, 371, 186, 51], "600 K": [-222, -87, 239, 91], "900 K": [-177, -161, 37, 121]}}, "conductivity_over_relaxation_time_1e18_per_ohm_m_s": {"300 K": [0.021, 0.18, 1.8, 16], "600 K": [0.51, 0.47, 1.7, 15], "900 K": [2.3, 2.3, 2.5, 14]}, "conductivity_over_relaxation_time_by_axis_1e18_per_ohm_m_s": {"a": {"300 K": [0.039, 0.36, 3.5, 33], "600 K": [0.71, 0.76, 3.4, 32], "900 K": [3.5, 3.5, 4.6, 30]}, "b": {"300 K": [0.01, 0.081, 0.78, 5.7], "600 K": [0.39, 0.3, 0.69, 5.1], "900 K": [1.8, 1.7, 1.3, 5.0]}, "c": {"300 K": [0.014, 0.11, 1.1, 8.7], "600 K": [0.42, 0.35, 0.98, 7.6], "900 K": [1.7, 1.6, 1.5, 6.4]}}, "undoped_seebeck_coefficient_microvolt_per_K": {"300 K": -261, "600 K": -170, "900 K": -131}, "undoped_seebeck_coefficient_with_scattering_by_density_of_states_microvolt_per_K": {"300 K": -429, "600 K": -208, "900 K": -129}, "undoped_seebeck_coefficient_by_axis_microvolt_per_K": {"a": {"300 K": -97, "600 K": -50, "900 K": -34}, "b": {"300 K": -393, "600 K": -315, "900 K": -269}, "c": {"300 K": -377, "600 K": -234, "900 K": -179}}, "undoped_conductivity_over_relaxation_time_1e18_per_ohm_m_s": {"300 K": 0.014, "600 K": 0.52, "900 K": 2.3}, "undoped_conductivity_over_relaxation_time_by_axis_1e18_per_ohm_m_s": {"a": {"300 K": 0.019, "600 K": 0.71, "900 K": 3.5}, "b": {"300 K": 0.01, "600 K": 0.4, "900 K": 1.8}, "c": {"300 K": 0.014, "600 K": 0.43, "900 K": 1.7}}, "undoped_carriers_of_each_sign_per_cm3": {"300 K": 1.9e+17, "600 K": 9e+18, "900 K": 5e+19}, "fermi_level_below_the_valence_band_top_eV": {"300 K": [-0.11, -0.05, 0.03, 0.18], "600 K": [-0.16, -0.13, -0.03, 0.16], "900 K": [-0.16, -0.15, -0.08, 0.12]}, "conductivity_mass_in_electron_masses": {"300 K": [1.5, 1.6, 1.6, 1.8], "600 K": [1.7, 1.7, 1.7, 1.9], "900 K": [1.9, 1.9, 1.9, 2.1]}, "seebeck_mass_in_electron_masses": {"300 K": [1.9, 1.9, 1.9, 2.1], "600 K": [2.0, 2.0, 2.0, 2.2], "900 K": [2.1, 2.1, 2.1, 2.2]}, "highest_power_factor_over_relaxation_time_1e10_W_per_m_K2_s": {"300 K": 6.9, "600 K": 20, "900 K": 33}, "doping_at_that_power_factor_per_cm3": {"300 K": 2e+20, "600 K": 8e+20, "900 K": 1e+21}, "seebeck_coefficient_at_that_power_factor_microvolt_per_K": {"300 K": 130, "600 K": 126, "900 K": 155}, "gap_of_these_bands_eV": 0.25}, "structure": {"cell": {"a": 5.881, "b": 6.044, "c": 8.653}, "sites": [["Zn", "4c", 0.25, 0.25, 0.25], ["Zn", "4e", 0, 0.25, 0.6475], ["Pd", "4a", 0, 0, 0], ["O", "8h", 0, 0.0176, 0.2315], ["O", "8i", 0.2284, 0.25, -0.0008]], "relaxed_in": "r²SCAN", "starting_structure": "a guess, made by putting other elements into another crystal's structure, and relaxing or resizing it with learned potentials"}, "ground_state": {"method": "r²SCAN", "program": "dft", "energy_above_hull_meV_per_atom": 19, "magnetic_order": "none"}, "notes_on_the_results": {"notes": ["The undoped crystal's own electrons and holes change the coefficient by 10 μV/K or more up to 10¹⁸ per cm³ at 300 K, up to 10²⁰ at 600 K and up to 10²⁰ at 900 K, and the second set's often at heavier doping and lower temperature too. Those values, of which some even have their sign reversed, hang on the gap, and on giving electrons and holes the same relaxation time. r²SCAN usually makes a gap too narrow. HSE06 gives these bands a gap of 1.53 eV.", "The bands have a gap of 0.25 eV, against a gap of 0.24 eV without spin–orbit coupling.", "Within 0.3 eV of their top, the valence bands have maxima at Γ (one valley).", "The highest power factor is sought among the dopings of 10¹⁷ to 10²¹ per cm³ that give the coefficient the carriers' own sign, and leave the Fermi level within 0.5 eV of the gap. At 900 K it is still rising at one of those limits.", "The remaining notes are on the crystal's structure and ground state.", "The crystal lies 19 meV per atom above another structure of this formula, one from Alexandria in space group P4_122."]}, "run_times": {"this_property": ["r²SCAN+SOC single point with band energies, 3 runs (14 atoms, 5×5×5 k-mesh): from 17 s (bands at 54 k-points) to 33 s (bands at 168 k-points) on 16 vCPUs (AMD EPYC), summing to 70 s.", "BoltzTraP2, band interpolation and Boltzmann transport (14 atoms, 8 bands, 221 irreducible k-points): 6 s on 4 vCPUs (AMD EPYC).", "BoltzTraP2, band interpolation and search for valleys (14 atoms, 8 bands, 221 irreducible k-points): 3 s on 4 vCPUs (AMD EPYC).", "Together these used 19 vCPU-minutes."]}}